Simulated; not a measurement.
{"formula": "LaPd2Al2", "space_group": "I4/mmm", "property": "orbital make-up of the electronic states", "method": {"name": "r²SCAN, with Löwdin's projections of the states", "program": "our DFT code", "known_error": "In our tests on 61 crystals, our DFT code and VASP agreed within 0.05 eV on a centre and 1 point on a share nine times in ten, but another choice of orbitals often changes a share by 10 to 60% of itself, and typically moves a centre by 0.1 eV, or by 0.3 for an early metal's d and 0.7 for a metal's p."}, "notes": ["Our DFT code projects the states on free atoms' orbitals, made orthogonal by Löwdin's method, and our own script averages over energy, so counts and shares are approximate.", "A shell's centre is the mean energy of the middle 80% of its filled states, over all its element's atoms, and its marks are the means around their 10% and 90% points. Its count includes its share of the bonds, so a formally empty shell has one too.", "Energies are from the Fermi level, and states are counted down to −12 eV, or −17 for La 5d and Al 3p. A shell may have gaps between its marks, so its centre is a mean and needn't be a level. Weight in a distant band can pull a mark far out, and the centre too.", "Densities of states are of both spins, and are converged to about 5%, except beside narrow peaks and in dips. Those at the Fermi level are averaged over about 0.1 eV, so beside a steep edge they take in its tail.", "The rest of the states lies in shells that aren't named, such as most elements' outer s, or in no orbital, as between the atoms. Most metals' empty p shells aren't projected on, so their neighbours' counts and shares take in part of that weight.", "The d shell of La is wide enough to take in part of the neighbours' states, so its weight in the filled states and at the Fermi level can be too high.", "The f shell of La is empty in the free atom, so its count is mixed in from other states, and its weight in the filled states and at the Fermi level depends much on the projection."], "caution": "The crystal's structure or ground state is in some doubt; see the notes after the results.", "structure": {"cell": {"a": 4.433, "c": 10.181}, "sites": [["La", "2a", 0, 0, 0], ["Pd", "4d", 0, 0.5, 0.25], ["Al", "4e", 0, 0, 0.3655]], "relaxed_in": "r²SCAN", "starting_structure": "a calculated one from the Alexandria database"}, "values": {"filled_shells": {"La 5d": {"electrons_per_atom": 2.0, "centre_eV": -2.21, "lower_mark_eV": -5.9, "upper_mark_eV": -0.2}, "La 4f": {"electrons_per_atom": 0.1, "centre_eV": -1.94, "lower_mark_eV": -4.6, "upper_mark_eV": -0.2}, "Pd 4d": {"electrons_per_atom": 9.3, "centre_eV": -3.57, "lower_mark_eV": -4.9, "upper_mark_eV": -2.4}, "Al 3p": {"electrons_per_atom": 2.1, "centre_eV": -2.52, "lower_mark_eV": -5.3, "upper_mark_eV": -0.3}}, "states_at_the_fermi_level_per_eV_per_atom": 0.69, "mean_states_per_eV_per_atom_in_ranges_from_the_fermi_level": {"−1.5 to 0 eV": 0.5, "−0.3 to 0 eV": 0.78, "0 to 0.3 eV": 0.69, "0 to 1.5 eV": 0.53}, "shares_at_the_fermi_level_percent": {"Al 3p": 40, "La 5d": 30, "Pd 4d": 15, "La 4f": 3, "the rest": 12}, "states_at_the_fermi_level_per_eV_per_atom_of_its_element": {"La 5d": 1.03, "La 4f": 0.095, "Pd 4d": 0.26, "Al 3p": 0.69}}, "ground_state": {"method": "r²SCAN", "program": "our DFT code", "energy_above_hull_meV_per_atom": 58, "magnetic_order": "none"}, "notes_on_the_results": {"notes": ["Within 1.5 eV of the Fermi level the density of states, per eV and atom and averaged over about 0.1 eV, is highest (0.91) at −0.60 eV. It stays above half of that from −0.72 to +0.72 eV. Within 1.5 eV of the Fermi level it is lowest (0.19) at −1.10 eV.", "The remaining notes are on the crystal's structure and ground state.", "Another structure of this formula, one from the Materials Project in space group P4/nmm, lies 56 meV per atom below the crystal."]}, "run_times": {"this_property": ["Our DFT code, r²SCAN single point with density of states (5 atoms, 9×9×9 k-mesh, 16×16×16 k-mesh for the density of states): 20 s on 4 vCPUs (AMD EPYC)."]}}